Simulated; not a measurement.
{"formula": "K2UO4", "space_group": "I4/mmm", "property": "point defect", "of": {"defect": "interstitial K"}, "method": {"name": "DD-RSH-CAM supercell at one k-point, with the atoms held where r²SCAN left them after a search in PBEsol, and corrected for its size", "program": "VASP 6.6.1, with our DFT code for the band gap and the permittivities, and pydefect 0.10.1 for the correction"}, "notes": ["Charges from +1 to −1 were calculated, in a supercell of 49 atoms whose images lie 9.5 Å apart. There, at one mean-value k-point, away from Γ, VASP relaxed six defect structures with PBEsol, and then, with r²SCAN, the best at each charge that the defect held. A relaxation stops, often at its first step in the second functional, once it is predicted to gain under 4 meV more in the first or 8 meV in the second, and that gain is counted. One that runs out of steps may have up to 50 meV left. The size correction (after Kumagai and Oba) uses a static permittivity of 6.1 to 14.8 by axis.", "Only its likeliest places were calculated, so a lower one may have been missed. Only the nearest neighbours are listed, so longer bonds may be left out.", "The remaining notes are on the crystal's structure and ground state.", "Where empty 5f levels set the gap, that in r²SCAN can be far narrower than a hybrid functional's, and we haven't tested it against measurement.", "With spin–orbit coupling a gap in r²SCAN is usually too narrow, so it needn't be nearer the real one than the gap without."], "caution": "Some of these results are doubtful; see the notes after them.", "structure": {"cell": {"a": 4.34, "c": 13.2}, "sites": [["K", "4e", 0, 0, 0.3491], ["U", "2a", 0, 0, 0], ["O", "4c", 0, 0.5, 0], ["O", "4e", 0, 0, 0.146]], "relaxed_in": "r²SCAN", "starting_structure": "a measured one from the Crystallography Open Database"}, "values": {"host_band_gap_eV": 6.22, "stable_charges": [1, 0], "transition_levels": [{"charges": "+1/0", "above_valence_band_eV": 3.86, "below_conduction_band_eV": 2.36}]}, "ground_state": {"method": "r²SCAN", "program": "our DFT code", "energy_above_hull_meV_per_atom": 0, "magnetic_order": "none"}, "notes_on_the_results": {"notes": ["VASP then ran DD-RSH-CAM on two of the defect's structures and on the perfect cell, with the atoms held. Those are the states that were stable in r²SCAN or might become so, and the hybrid hasn't tested any other charge. The valence-band top is the perfect cell's highest level, moved by r²SCAN's step from its k-point to the true top, and the gap of 6.2 eV is DD-RSH-CAM's by our DFT code. These values leave out spin–orbit coupling, which narrows the ground state's gap by 0.57 eV. DD-RSH-CAM's share of exact exchange falls from 100% at short range to 28% at long range, which is the inverse of the crystal's electronic permittivity, and is half way between at 0.4 Å. Where a band edge is made of f levels, DD-RSH-CAM's gap can be far too wide. In our tests of CeO₂ and ThO₂, whose f shells are empty, it is 5.0 and 7.3 eV, where HSE06 gives 3.6 and 6.1.", "As the Fermi level rises through the gap, the defect's charge goes from +1 to 0. (+1/0) lies 3.86 eV above the valence-band top and 2.36 eV below the conduction-band bottom. No negative state was found to be stable in the gap.", "Counting from the valence-band top, the study from r²SCAN's energies, in HSE06's gap of 3.9 eV, has (+1/0) at 2.81 eV. That puts (+1/0) 1.11 eV below HSE06's conduction-band bottom.", "At a charge of +1, it has 6 O at 2.63 to 2.97 Å and 4 K at 2.96 Å. At a charge of 0, with one unpaired electron and 89% of the atoms' spin on one U, it has 6 O at 2.63 to 2.95 Å and 4 K at 2.94 to 2.98 Å.", "At a charge of 0, DD-RSH-CAM leaves a force of 3.0 eV/Å, net of any in the perfect cell, on an atom, so that state might gain up to some tenths of an eV by relaxing.", "Much of the conduction-band bottom lies on U, whose 5f levels r²SCAN misplaces, so the defect's levels are less sure than usual."], "on_the_method": {"known_error": "This sort of defect wasn't checked systematically, but donors' levels deeper than 0.1 eV were 0.4 eV from measured ones on average, and anion vacancies' 0.2 eV."}}, "run_times": {"this_property": ["Our DFT code, r²SCAN DFPT permittivity and Born charges with their ground state (7 atoms, 147 k-points, 256-point k-mesh for the field's response in a reduced basis, 576-point k-mesh for the sum of the electric susceptibility): 3.3 min on 4 vCPUs (AMD EPYC).", "Our DFT code, RPA@r²SCAN dielectric matrix at one q-point with its ground state (7 atoms, 9 k-points, 1,116 empty bands, 150 eV screening cutoff): 9 s on 16 vCPUs (AMD EPYC).", "Our DFT code, DD-RSH-CAM single point (7 atoms, 72 k-points): 16 s on 16 vCPUs (AMD EPYC).", "Our DFT code, r²SCAN single point (7 atoms, 72 k-points): 5 s on 4 vCPUs (AMD EPYC).", "Our DFT code, HSE06 single point (7 atoms, 72 k-points): 16 s on 16 vCPUs (AMD EPYC).", "Our DFT code, r²SCAN single point with band energies (7 atoms, 147 k-points, bands at 4 k-points): 8 s on 4 vCPUs (AMD EPYC).", "Our DFT code, r²SCAN DFPT Γ-point phonons, permittivity and Born charges with their ground state (7 atoms, 147 k-points, 256-point k-mesh for the field's response in a reduced basis, 576-point k-mesh for the sum of the electric susceptibility): 1.9 min on 16 vCPUs (AMD EPYC).", "pydefect, finite-size charge corrections, 7 runs: 2 to 3 s each on 4 vCPUs (AMD EPYC), summing to 17 s.", "Its runs, timed or not, include those on the perfect crystal, and the semilocal search for the defect's structures."]}}